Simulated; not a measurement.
{"formula": "PuMg2CrH8", "space_group": "P-3m1", "property": "relaxed structure and formation energy", "method": {"name": "r²SCAN", "program": "dft", "known_error": "On compounds of Pa to Cm in our tests, with or without rVV10, it missed over 50 measured formation enthalpies by 0.07 to 0.08 eV per atom and 147 volumes by 2.2% on average."}, "notes": ["A learned potential took the relaxation's first steps, and DFT finished it. No distortion of lower symmetry was looked for, except any that an order of spins or orbitals brings, so the crystal may be unstable against one.", "The values with spin–orbit coupling rest on a further run, with no atom moved and the spins started along c. All the others leave it out. With Pa to Cm we haven't tested the coupling's effect on the formation energy against measurement, and it can differ much between functionals and between programs.", "The hull is built from a list of measured and predicted phases of these elements, in the same method. Most of those were relaxed by a learned potential and then loosely by DFT, which in a few left the potential's cell as it was.", "In our tests the cohesive energies of 22 transition metals missed by 0.4 eV per atom on average, and a compound carries its elements' errors in proportion.", "In our tests the cohesive energies of Th to Cm missed by up to 1 eV per atom.", "The density takes Pu's mass number as 244.", "The states at the Fermi level are averaged over about 0.1 eV.", "The formation energy leaves out zero-point energy, which matters with so much hydrogen.", "A label such as H1 counts that element's sites, in the structure's order.", "Our list of phases has no other structure of this formula, so none was compared.", "A partly filled 5f shell has several states in r²SCAN, and a calculation can end in one that is up to 0.1 eV per atom above the lowest, with another gap and another ranking of the magnetic orders. In our tests, r²SCAN's volumes for metals with moments on plutonium ran from 6% too small to 10% too large.", "The moments on plutonium are the spins alone, without the orbital moment, which opposes the spin and is usually as large or larger. The real moments on plutonium, and their order, may be quite different, and in many such metals they vanish. With five 5f electrons plutonium's real moment is about 1 μB at most, and with six it is zero, so a larger spin here doesn't mean a larger real moment.", "Plutonium has no stable isotope, so this crystal is radioactive.", "DFT can miss strong correlation in the 5f bands of plutonium, so the real states at the Fermi level may be quite different.", "r²SCAN can give a metal moments that are too large, or that the real one lacks, and can choose the wrong order.", "r²SCAN puts the magnetic metals Cr, Fe and Co too low in energy beside many of their compounds, so this crystal's energy above the hull may be too high."], "values": {"formation_energy_eV_per_atom": -0.28, "energy_above_hull_meV_per_atom": 58, "cohesive_energy_eV_per_atom": 2.68, "band_gap_eV": 0.0, "states_at_fermi_level_per_eV_per_atom": 0.28, "unenhanced_sommerfeld_coefficient_mJ_per_K2_per_mol_of_atoms": 0.67, "density_g_per_cm3": 5.4, "volume_Å3_per_atom": 9.04, "magnetic_order": "ferrimagnetic", "kind_of_order_is_decided_in_this_method": true, "net_moment_μB_per_formula_unit": 4.0, "formation_energy_with_spin_orbit_eV_per_atom": -0.267, "band_gap_with_spin_orbit_eV": 0.0, "states_at_fermi_level_with_spin_orbit_per_eV_per_atom": 0.31, "dimensions_of_bonding": 3, "is_polar": false, "nearest_neighbours_Å": {"Cr–H": 1.67, "Mg–H": 1.95, "Pu–H": 2.4}, "neighbours": {"Pu": "12 H (6 at 2.40 and 6 at 2.65 Å) [PuH₁₂ icosahedron]", "Mg": "10 H (1 at 1.95, 3 at 2.20 and 6 at 2.30 Å)", "Cr": "6 H at 1.67 Å [CrH₆ octahedron]", "H1": "1 Mg at 1.95 Å and 3 Pu at 2.65 Å", "H2": "1 Cr at 1.67 Å, 3 Mg (1 at 2.20 and 2 at 2.30 Å) and 1 Pu at 2.40 Å"}, "shortest_distances_of_other_pairs_Å": {"Mg–Cr": 2.74, "Pu–Cr": 3.0, "Mg–Mg": 3.04, "Pu–Mg": 3.46}, "lowest_mixture_of_other_formulas": [{"formula": "Mg3CrH8", "space_group": "P2_12_12_1", "share_of_atoms": 0.5, "formation_energy_eV_per_atom": -0.216, "structure_is_from": "OQMD"}, {"formula": "PuH3", "space_group": "P6_3/mmc", "share_of_atoms": 0.333, "formation_energy_eV_per_atom": -0.592, "structure_is_from": "the Materials Project"}, {"formula": "MgH2", "space_group": "P4_2/mnm", "share_of_atoms": 0.125, "formation_energy_eV_per_atom": -0.265, "structure_is_from": "the Materials Project"}, {"formula": "Cr", "share_of_atoms": 0.042}], "energy_above_that_mixture_meV_per_atom": 58}, "structure": {"cell": {"a": 4.567, "c": 6.008}, "sites": [["Pu", "1a", 0, 0, 0], ["Mg", "2d", "1/3", "2/3", 0.3737], ["Cr", "1b", 0, 0, 0.5], ["H", "2d", "1/3", "2/3", 0.0495], ["H", "6i", 0.1687, 0.8313, 0.668]], "relaxed_in": "r²SCAN", "before_relaxation": {"source": "a calculated one from the Alexandria database", "space_group": "P-3m1", "cell": {"a": 4.561, "c": 5.881}, "sites": [["Pu", "1a", 0, 0, 0], ["Mg", "2d", "1/3", "2/3", 0.37], ["Cr", "1b", 0, 0, 0.5], ["H", "2d", "1/3", "2/3", 0.0365], ["H", "6i", 0.171, 0.829, 0.6691]]}}, "notes_on_the_results": {"notes": ["Through its 12 H, Pu shares faces with 6 Mg and 2 Cr, edges with 6 Pu, and corners with 6 Mg. Through its 10 H, Mg shares faces with 3 Pu, 3 Mg and 3 Cr, and corners with 3 Pu and 6 Mg. Through its 6 H, Cr shares faces with 2 Pu and 6 Mg.", "The formation energy is relative to distorted δ-Pu (not its usual form, antiferromagnetic in r²SCAN, unlike the real metal), hcp Mg, antiferromagnetic bcc Cr and H₂ molecules."]}, "run_times": {"relaxation_and_ground_state": ["The learned potential PET-OMat, first guess at the structure, which DFT may not use (12 atoms): 5 s on 4 vCPUs (AMD EPYC).", "r²SCAN single point, 7 runs (12 atoms, spin-polarised): from 24 s (100 k-points) to 70 s (448 k-points, light settings) on 4 vCPUs (Intel Xeon), summing to 6.5 min.", "r²SCAN single point, 11 runs (spin-polarised): from 16 s (12 atoms, 8×8×8 k-mesh, light settings) to 78 s (24 atoms, 384 k-points) on 16 vCPUs (Intel Xeon), summing to 7.8 min.", "r²SCAN relaxation, 4 runs (spin-polarised): from 1.7 min (12 atoms, 448 k-points, 9 steps) to 5.2 min (24 atoms, 384 k-points, 5 steps) on 16 vCPUs (Intel Xeon), summing to 11 min.", "r²SCAN single point with band energies, 2 runs (12 atoms, 972 k-points, spin-polarised): 23 s (bands at 12 k-points) and 33 s (bands at 231 k-points) on 16 vCPUs (Intel Xeon).", "r²SCAN single point with density of states (12 atoms, 240 k-points, 1,920-point k-mesh for the density of states, spin-polarised): 19 s on 16 vCPUs (Intel Xeon).", "r²SCAN+SOC single point with density of states (12 atoms, 240 k-points, 1,920-point k-mesh for the density of states): 71 s on 16 vCPUs (Intel Xeon).", "Together these used 6.2 vCPU-hours."]}}